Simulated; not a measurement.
{"formula": "FrIO3", "space_group": "R3m", "property": "spin–orbit splittings at the band edges", "method": {"name": "r²SCAN with spin–orbit coupling", "program": "dft", "known_error": "In our tests on 11 semiconductors with no atom heavier than tellurium, r²SCAN's split-off energies were typically 5% under the measured ones (in Carrier and Wei, arXiv:cond-mat/0403409), while its gaps are usually too narrow, and its spin splittings have had only one test against measurement (Sakano et al., arXiv:1205.3005)."}, "notes": ["The bands, and so the gap, were made self-consistent with spin–orbit coupling, with no atom moved.", "Coordinates of k are in the reciprocal axes of the conventional cell.", "The remaining notes are on the crystal's structure and ground state.", "Nearly all the compounds of Fr from which the hull is built are copies of like elements' compounds, so a missing competing phase is likelier than usual.", "The gap in r²SCAN is typically 20 to 30% too narrow, by our tests.", "With spin–orbit coupling a gap in r²SCAN is usually too narrow, so it needn't be nearer the real one than the gap without."], "values": {"r²SCAN_gap_without_the_coupling_eV": 3.61, "r²SCAN_gap_with_the_coupling_eV": 3.38, "valence_top_at": "near k = (0.02, 0.96, 0.5)", "conduction_bottom_at": "near k = (0.02, 0.96, 0.5)", "valence_spin_splitting_meV": 20, "valence_spin_splitting_coefficient_α_eV_Å": 0.25, "conduction_spin_splitting_meV": 43, "conduction_spin_splitting_coefficient_α_eV_Å": 0.5}, "structure": {"cell": {"a": 6.752, "c": 8.242}, "sites": [["Fr", "3a", 0, 0, 0], ["I", "3a", 0, 0, 0.4815], ["O", "9b", 0.1376, 0.8624, 0.3804]], "relaxed_in": "r²SCAN", "starting_structure": "a guess, made by putting other elements into another crystal's structure, with its cell estimated from like compounds, by learned potentials and a fit to DFT's volumes"}, "ground_state": {"method": "r²SCAN", "program": "dft", "energy_above_hull_meV_per_atom": 0, "magnetic_order": "none"}, "notes_on_the_results": {"notes": ["Without the coupling, neither edge is a threefold level that lies clear of the other bands, so no split-off energy is given.", "Spins at the valence edge: the band's two branches lie 20 meV apart. The edge lies 0.039 Å⁻¹ from the zone-boundary point k = (0, 1, 0.5), where time reversal makes them meet, and 5.0 meV higher than the band there. Near that point they part by 2αk, with a linear coefficient α of 0.25 eV Å across [0 0 1] and next to nothing along it. The spins circle round the point at right angles to k, in Rashba's pattern. Their component along any one axis makes up at most 50% of their squared length, with each direction of k weighted by its splitting squared. Rashba's pattern makes up 100% of the spins' squared length, with the same weights.", "Spins at the conduction edge: the band's two branches lie 43 meV apart. The edge lies 0.044 Å⁻¹ from the zone-boundary point k = (0, 1, 0.5), where time reversal makes them meet, and 11 meV lower than the band there. Near that point they part by 2αk, with a linear coefficient α of 0.50 eV Å across [0 0 1] and next to nothing along it. The two branches carry next to no spin. What they have is about 1% of a full spin, and its share on one axis, 50%, doesn't count."]}, "run_times": {"this_property": ["r²SCAN+SOC single point with band energies (5 atoms, 108 k-points, with a search for the band edges over many further k-points): 41 s on 16 vCPUs (Intel Xeon)."]}}